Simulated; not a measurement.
{"formula": "Sn2P2S6", "space_group": "Pc", "property": "relaxed structure and ground state", "method": {"name": "r²SCAN+rVV10", "program": "dft", "spin_orbit_shift_from": {"band gap": "r²SCAN+rVV10+SOC", "formation energy": "r²SCAN+rVV10+SOC"}, "in_general": "The crystal is relaxed with density functional theory in a plane-wave PAW code, using r²SCAN+rVV10, with spin. That is r²SCAN, a meta-GGA functional, with the nonlocal rVV10 term for dispersion forces. DFT starts from a learned potential's guess (PET-MAD or PET-OMat) where that lies near the starting structure, and from the starting structure too where the guess goes far. A few collinear magnetic orders are tried wherever a moment survives, and the relaxation keeps the starting symmetry unless such an order lowers it. All this is at 0 K, for perfectly ordered crystals, without zero-point energy, spin–orbit coupling or a Hubbard U."}, "notes": ["Its formula, as written here, counts as 2 formula units."], "structure": {"cell": {"a": 6.541, "b": 7.46, "c": 11.526, "beta": 123.87}, "sites": [["Sn", "2a", 0, 0.1128, 0], ["Sn", "2a", 0.4479, 0.3689, 0.5081], ["P", "2a", 0.0687, 0.3649, 0.6446], ["P", "2a", 0.3227, 0.1444, 0.7764], ["S", "2a", 0.0957, 0.0539, 0.259], ["S", "2a", 0.3021, 0.4452, 0.1553], ["S", "2a", 0.4797, 0.0648, 0.6733], ["S", "2a", 0.5567, 0.2394, 0.971], ["S", "2a", 0.8394, 0.2515, 0.4547], ["S", "2a", 0.8964, 0.4525, 0.7353]], "relaxed_in": "r²SCAN+rVV10", "starting_structure": "a measured one from the Crystallography Open Database", "before_relaxation": {"space_group": "Pc", "cell": {"a": 6.513, "b": 7.488, "c": 11.31, "beta": 124}, "sites": [["Sn", "2a", 0, 0.1144, 0], ["Sn", "2a", 0.4363, 0.3755, 0.5009], ["P", "2a", 0.0682, 0.3608, 0.6566], ["P", "2a", 0.322, 0.1447, 0.7904], ["S", "2a", 0.0979, 0.052, 0.278], ["S", "2a", 0.2975, 0.4483, 0.1672], ["S", "2a", 0.4813, 0.0633, 0.6877], ["S", "2a", 0.5606, 0.2437, 0.9879], ["S", "2a", 0.8361, 0.2511, 0.4628], ["S", "2a", 0.8992, 0.4462, 0.7518]]}}, "values": {"volume_Å3_per_atom": 23.35, "density_g_per_cm3": 3.5, "formation_energy_eV_per_atom": -0.429, "cohesive_energy_eV_per_atom": 3.68, "band_gap_eV": 2.13, "least_direct_gap_eV": 2.27, "formation_energy_with_spin_orbit_eV_per_atom": -0.423, "band_gap_with_spin_orbit_eV": 2.1, "magnetic_order": "none"}, "measured": ["Measured at an unlisted temperature: a = 6.513 Å, b = 7.488 Å, c = 11.310 Å and β = 124.00° (Zeitschrift für Naturforschung B 29, 312, 1974; COD 7222638). The relaxed volume is 2.1% larger. In the measured cell, the relaxed fractional coordinates put every atom within 0.18 Å of its measured place."], "notes_on_the_results": {"notes": ["Relaxed Sn₂P₂S₆ (its formula unit is taken as SnPS₃): space group Pc, 20 atoms in the primitive cell, 23.35 Å³ per atom, 3.50 g/cm³", "Neighbours: Sn1 and Sn2 have 5 S at 2.70 to 3.09 Å [2 more S at 3.40 to 3.47 Å]. P1 and P2 have 3 S at 2.01 to 2.04 Å and 1 P at 2.23 Å. S1 and S6 have 1 P at 2.03 Å and 1 Sn at 2.70 to 2.72 Å (P–S–Sn 86 to 92°). S2, S3, S4 and S5 have 1 P at 2.01 to 2.04 Å and 2 Sn at 2.74 to 3.09 Å. The shortest Sn–P distance is 3.28 Å.", "DFT ends in this structure both from the starting structure and from a learned potential's guess.", "Formation energy: −0.429 eV per atom, from grey Sn (space group Fd-3m), black P (space group Cmce; measured enthalpies usually start from red P or else from white P, which lies higher) and orthorhombic S₈ (space group Fddd).", "Magnetism: no moments survive from a start with parallel spins.", "Band gap (r²SCAN+rVV10): 2.13 eV, indirect, from a point near k = (0, 0.31, 0) to a point near k = (0.5, 0.21, 0). The least direct gap is 2.27 eV, at a point near k = (0.44, 0, −0.74). Here k is in the reciprocal axes of the conventional cell.", "Band gap in r²SCAN+rVV10, with spin–orbit coupling: 2.10 eV, against 2.13 eV without it. With it the least direct gap is 2.24 eV.", "In r²SCAN+rVV10 the coupling raises the formation energy by 0.006 eV per atom, to −0.423."]}, "run_times": {"this_calculation": ["r²SCAN+rVV10 single point, 2 runs (20 atoms, 24 k-points, spin-polarised): 14 to 15 s each on 16 vCPUs (AMD EPYC).", "r²SCAN+rVV10 single point (20 atoms, 18 k-points): 14 s on 4 vCPUs (AMD EPYC).", "r²SCAN+rVV10 relaxation, 4 runs (20 atoms): from 13 s (18 k-points, 6 steps) to 21 s (24 k-points, 10 steps) on 16 vCPUs (AMD EPYC), summing to 65 s.", "r²SCAN+rVV10 single point with band energies, 4 runs (20 atoms, 24 k-points): from 11 s (bands at 10 k-points) to 24 s (bands at 75 k-points) on 16 vCPUs (AMD EPYC), summing to 65 s.", "r²SCAN+rVV10+SOC single point with band energies (20 atoms, 18 k-points, bands at 14 k-points): 29 s on 16 vCPUs (AMD EPYC).", "Together these used 51 vCPU-minutes."]}}